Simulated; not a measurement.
{"formula": "CaMnOSe", "space_group": "Cmc2_1", "property": "magnetic ordering temperature, exchange couplings and magnons", "method": {"name": "r²SCAN fit to collinear orders' energies, with a classical Monte Carlo", "program": "The DFT code and UppASD 6.0.2", "known_error": "On insulators in our tests, it came within a quarter of the measured ordering temperature for 8 of 17, and was mostly too high."}, "notes": ["The couplings are from the energies of collinear orders, with the relaxed crystal held. 17 runs were made, in cells of up to 32 atoms. The k-meshes have 18 to 60 points.", "The Curie–Weiss temperature is much rougher than an ordering temperature, and can have the wrong sign where couplings compete.", "A coupling's neighbours are the number of such pairs that an atom of its first site has, on average.", "With the same couplings, quantum spins S would have mean-field and Curie–Weiss temperatures (S + 1)/S times as large as these classical ones.", "For Cr, Mn, Fe and Ni, r²SCAN's couplings are about 1.2 to 2.2 times too strong (judging by Alaei et al., arXiv:2504.15764). Classical spins order too low, which partly hides that in the temperature.", "The remaining notes are on the crystal's structure and ground state.", "r²SCAN can choose the wrong magnetic order, or give one to a crystal that really has none."], "caution": "Some of these results are doubtful; see the notes after them.", "values": {"neel_temperature_K": 197, "mean_field_temperature_K": 576, "curie_weiss_temperature_K": -626, "model_keeps_the_order": true, "magnon_bandwidth_meV": 59, "fastest_magnon_speed_km_per_s": 23, "mean_spins_with_what_they_induce_μB": {"Mn": 5.0}, "chief_couplings": [{"pair": "Mn–Mn", "distance_Å": 3.26, "neighbours": 2, "spins": "opposed", "J_meV": -52.6}, {"pair": "Mn–Mn", "distance_Å": 3.88, "neighbours": 2, "spins": "opposed", "J_meV": -23.5}, {"pair": "Mn–Mn", "distance_Å": 5.07, "neighbours": 4, "spins": "parallel", "J_meV": -0.8}, {"pair": "Mn–Mn", "distance_Å": 5.95, "neighbours": 2, "spins": "parallel", "J_meV": -0.6}, {"pair": "Mn–Mn", "distance_Å": 6.48, "neighbours": 4, "spins": "half opposed", "J_meV": -0.9}, {"pair": "Mn–Mn", "distance_Å": 7.04, "neighbours": 4, "spins": "half opposed", "J_meV": -0.25}, {"pair": "Mn–Mn", "distance_Å": 7.1, "neighbours": 4, "spins": "opposed", "J_meV": -0.16}]}, "structure": {"cell": {"a": 3.882, "b": 13.528, "c": 5.949}, "sites": [["Ca", "4a", 0, 0.1629, 0], ["Mn", "4a", 0, 0.4504, 0.1204], ["O", "4a", 0, 0.4262, 0.4495], ["Se", "4a", 0, 0.162, 0.4951]], "relaxed_in": "r²SCAN", "starting_structure": "a calculated one from the Open Quantum Materials Database"}, "ground_state": {"method": "r²SCAN", "program": "dft", "energy_above_hull_meV_per_atom": 0, "magnetic_order": "antiferromagnetic"}, "notes_on_the_results": {"notes": ["They are fitted to E = −Σ J e·e over pairs of unit vectors, so a positive J favours parallel spins. There are 7 couplings, out to 7.1 Å, which take in those of longer bonds. The fit misses the energies by 0.23 meV per spin, where those energies span 160 meV per spin.", "All of one atom's couplings add up to: Mn +149 meV. In such a sum each counts as positive where it favours this order. In the model, parallel spins lie 155 meV per spin above this order, with the structure held.", "In the model this order is stable against every small turn, so no spiral, canting or other order lies lower.", "In one direction its order has next to no stiffness, since its layers or chains are hardly coupled or since couplings cancel, and a lone layer or chain of such spins never quite orders. So the Monte Carlo's figure is only an estimate: the temperature at which the order spreads across the finite sample that was simulated, or across one of its layers. Whether and where the real crystal orders would depend on its anisotropy and on quantum fluctuations, which are left out.", "The magnons are from linear spin-wave theory without anisotropy. The long waves' speed in the slowest direction couldn't be settled.", "The remaining notes are on the crystal's structure and ground state.", "Without a U, the gap in r²SCAN of a compound with moments on an open d shell can be several times too narrow."]}, "run_times": {"this_property": ["r²SCAN single point, 14 runs (spin-polarised): from 15 s (8 atoms, 60 k-points) to 42 s (32 atoms, 18 k-points) on 4 vCPUs (AMD EPYC), summing to 5.4 min.", "r²SCAN single point, 3 runs (spin-polarised): from 11 s (16 atoms, 30 k-points) to 18 s (32 atoms, 18 k-points) on 16 vCPUs (AMD EPYC), summing to 40 s.", "UppASD, classical Heisenberg Monte Carlo temperature scan with the model's ground state and spin waves (4 spins and 44 couplings per cell, supercells of some thousands of spins): 30 s on 16 vCPUs (AMD EPYC).", "Together these used 40 vCPU-minutes."]}}